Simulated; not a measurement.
{"material": "amorphous In₅₆Ga₂₄Zn₂₀ oxide", "nominal_atomic_percent": {"Ga": 10.0, "In": 23.33, "O": 58.33, "Zn": 8.33}, "how_its_cells_were_made": "The learned potential PET-MAD-S 1.6 cooled 6 melts of about 100 atoms (starting temperature 3100 to 3700 K) at 73 to 240 K/ps, with its pressure corrected to DFT's, to 45% of their starting temperature, and then to 300 K in a few ps. VASP, in r²SCAN+rVV10 without spin, then relaxed each glass's atoms and volume at 0 K. Springs kept the hot anions from pairing. So fast a quench leaves more disorder than a real glass has, and the composition may really crystallise or unmix.", "cell": "Number 3 of 6. One cell's values scatter about the glass's.", "atoms_in_the_cell": {"Ga": 10, "In": 22, "O": 56, "Zn": 8}, "structure": {"method": "A learned potential's quench, last relaxed in r²SCAN+rVV10 by our DFT code.", "cubic_cell_side_angstrom": 10.722, "positions_angstrom": {"Ga": [[4.28, 0.3, 1.43], [0.27, 3.72, 6.82], [6.79, 2.17, 1.0], [5.57, 7.65, 1.28], [7.91, 5.18, 1.87], [7.52, 7.6, 4.33], [5.54, 3.84, 3.62], [4.55, 6.85, 3.76], [1.36, 10.35, 2.81], [1.85, 9.45, 0.08]], "In": [[0.76, 6.13, 9.53], [1.27, 1.45, 9.62], [3.23, 3.81, 8.32], [2.44, 6.6, 6.13], [6.54, 2.04, 8.71], [10.4, 1.79, 3.94], [7.84, 10.04, 6.91], [0.37, 3.65, 1.16], [8.95, 3.73, 9.57], [7.79, 2.62, 6.05], [9.32, 0.28, 0.52], [4.39, 10.14, 4.36], [3.84, 3.69, 0.9], [8.48, 5.59, 7.12], [0.42, 9.15, 8.23], [1.91, 6.83, 2.34], [3.82, 7.15, 9.01], [5.92, 9.66, 9.72], [10.39, 8.6, 5.19], [7.57, 0.01, 3.48], [8.3, 7.59, 10.04], [2.28, 3.89, 4.48]], "O": [[1.18, 8.11, 6.56], [8.81, 8.9, 0.89], [2.08, 2.99, 0.13], [6.62, 9.04, 5.49], [0.26, 10.28, 10.12], [4.97, 1.92, 0.9], [8.74, 9.02, 3.78], [1.71, 0.12, 7.95], [10.16, 2.21, 10.52], [6.95, 3.4, 10.28], [4.48, 6.66, 7.03], [4.44, 2.04, 8.3], [4.02, 6.79, 1.91], [9.35, 4.06, 5.74], [2.05, 8.05, 9.66], [2.36, 5.76, 8.24], [4.34, 4.79, 9.92], [5.67, 5.52, 4.43], [8.68, 1.15, 4.84], [7.86, 5.78, 9.09], [8.57, 2.35, 8.03], [6.09, 7.86, 3.14], [5.65, 0.29, 3.05], [9.3, 4.69, 0.76], [8.16, 1.33, 1.94], [1.38, 2.9, 8.08], [8.53, 6.17, 3.28], [10.24, 4.83, 8.25], [7.09, 0.66, 10.27], [3.69, 3.85, 6.18], [3.61, 0.52, 5.91], [9.83, 9.89, 6.78], [5.13, 9.46, 0.9], [6.51, 0.91, 6.92], [0.76, 10.36, 4.53], [4.52, 9.27, 8.19], [5.51, 7.45, 10.06], [2.82, 5.98, 4.1], [6.05, 2.61, 4.83], [7.05, 6.46, 0.87], [0.99, 5.09, 5.74], [1.29, 5.61, 0.77], [0.2, 7.19, 3.56], [0.14, 0.82, 2.12], [2.95, 0.18, 10.68], [3.8, 3.61, 2.98], [1.43, 8.82, 1.75], [8.69, 7.13, 5.77], [3.88, 8.23, 4.9], [6.68, 3.81, 2.17], [10.12, 7.55, 9.07], [6.78, 4.24, 7.13], [1.0, 2.36, 5.46], [7.54, 8.97, 8.66], [3.09, 0.16, 2.85], [0.38, 3.75, 3.23]], "Zn": [[5.15, 8.41, 6.54], [10.13, 5.4, 4.34], [9.54, 7.88, 2.33], [6.21, 5.35, 9.99], [5.3, 5.04, 6.3], [4.75, 2.07, 6.15], [3.65, 0.23, 7.96], [1.6, 0.59, 6.06]]}}, "density": {"method": "The volume that VASP's r²SCAN+rVV10 gave after the learned potential's quench.", "known_error": "It was 4% from the measured density (root mean square) in 45 oxide glasses and dense films.", "g_per_cm3": 6.25}, "thermal_conductivity": {"method": "Calculated by the harmonic theory of Allen and Feldman, in r²SCAN+rVV10 without spin, by our plane-wave PAW DFT code. That relaxed the cell's atoms again at its volume, to 0.003 eV/Å, and found its force constants by perturbation theory, at 500 eV and Γ. They were interpolated to 4×4×4 wavevectors, with the long-ranged forces of the Born charges. A mode's diffusivity sums its couplings to the others by the heat flux, and we gave that sum's delta function a Gaussian's standard deviation of 1 meV, which is four spacings of the lower half of the modes. The modes have Bose–Einstein statistics, and the structure is frozen at every temperature. Anharmonicity, the long free paths of sound waves, any electrons' heat and a film's interfaces are left out.", "known_error": "It usually reads low, and it failed its check on films. For about 55 bulk oxide glasses at room temperature, it gave a median 0.8 of the measured value, and 0.65 to 1.1 for eight in ten. About a quarter of those were measured as diffusivities, which we multiplied by our own heat capacities. For 19 oxide and nitride films the median was 0.8 too, but that range was 0.5 to 1.6, and it predicted the changes between one laboratory's films no better than assuming none. In–Zn and In–Ga–Zn oxides read 0.45 to 0.75, and no oxide of Hf or Zr could be checked. Other temperatures are nearly unchecked, and the cold values can be much lower still, as Si₃N₄'s was at 100 K.", "at_300_k_w_per_m_k": 0.784, "along_x_y_and_z_at_300_k_w_per_m_k": [0.768, 0.763, 0.82], "by_temperature_w_per_m_k": {"100 K": 0.458, "150 K": 0.591, "200 K": 0.681, "250 K": 0.742, "300 K": 0.784, "400 K": 0.834, "500 K": 0.862, "600 K": 0.878}}, "dielectric_response": {"method": "Perturbation theory in r²SCAN+rVV10 by our DFT code, on a shifted 2×2×2 mesh, with the ions' part from the harmonic modes at Γ. One soft mode can dominate that part in a cell.", "known_error": "These weren't themselves checked against measurements. In 356 oxide cells both constants were a median 2% above those of a method in VASP, whose static constant erred by about 25% against measured oxides. That one was 1.6 to 1.8 times too high for five of nine films with much La or Zr, and only 0.4 to 0.6 of the four highest measured constants, those of Nb₂O₅, SrTa₂O₆, LaLuO₃ and a bismuth borate.", "electronic_dielectric_constant": 4.28, "static_dielectric_constant": 15.7, "mean_born_charges_e": {"Ga": 2.96, "In": 3.22, "O": -2.1, "Zn": 2.13}}, "notes_on_the_results": {"remarks": ["2 of the 6 melts showed Bragg peaks at first, and ended amorphous only when cooled again, faster."]}, "run_times": ["r²SCAN+rVV10 relaxation, perturbation theory with a field and Allen–Feldman sums in our DFT code (96 atoms): 673 s on 16 vCPUs (AMD EPYC)."]}